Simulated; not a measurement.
{"material": "amorphous Ge₄₅As₁₇Se₃₈", "nominal_atomic_percent": {"As": 17.0, "Ge": 45.0, "Se": 38.0}, "how_its_cells_were_made": "A learned potential (a NEP) cooled 6 melts of about 100 atoms (starting temperature 1200 K) at 0.7 K/ps, under 0.3 GPa, and another, PET-MAD, annealed them. VASP, in r²SCAN+rVV10 without spin, then relaxed each glass's atoms and volume at 0 K. The melts were cooled under a load, which was chosen to bring six trial glasses near their measured densities. So fast a quench leaves more disorder than a real glass has, and the composition may really crystallise or unmix.", "cell": "Number 1 of 6. One cell's values scatter about the glass's.", "atoms_in_the_cell": {"As": 16, "Ge": 44, "Se": 37}, "structure": {"method": "A learned potential's quench, last relaxed in r²SCAN+rVV10 by our DFT code.", "cubic_cell_side_angstrom": 13.646, "positions_angstrom": {"As": [[2.26, 7.77, 13.55], [3.55, 7.27, 5.58], [6.18, 9.75, 2.22], [2.62, 8.01, 2.37], [3.18, 11.24, 4.42], [8.64, 7.32, 3.22], [7.2, 8.49, 12.09], [3.36, 9.83, 12.64], [2.91, 11.38, 0.83], [6.3, 2.03, 1.46], [4.34, 10.91, 6.6], [6.39, 9.71, 5.88], [9.09, 5.74, 1.36], [6.2, 2.12, 12.64], [3.28, 13.51, 13.23], [6.55, 6.15, 3.74]], "Ge": [[0.25, 0.42, 7.92], [9.58, 7.26, 10.6], [0.14, 9.02, 0.19], [2.42, 13.55, 4.95], [0.53, 3.67, 10.61], [5.17, 11.91, 3.15], [12.94, 7.91, 6.86], [11.27, 1.1, 10.57], [4.57, 3.59, 9.76], [10.15, 3.93, 12.56], [0.31, 6.07, 5.16], [12.03, 6.91, 10.86], [11.03, 10.64, 10.87], [3.24, 3.35, 7.56], [3.38, 3.24, 1.71], [12.66, 12.25, 12.46], [9.6, 8.99, 12.41], [10.75, 7.27, 0.33], [13.54, 2.56, 3.0], [5.43, 13.48, 12.04], [7.6, 3.95, 7.22], [6.04, 0.85, 5.98], [2.7, 9.1, 6.93], [9.14, 7.2, 6.12], [6.0, 7.23, 5.94], [9.3, 8.29, 8.37], [2.31, 5.4, 6.54], [4.65, 0.14, 1.62], [3.71, 1.14, 6.6], [3.47, 0.04, 8.82], [8.67, 1.73, 12.77], [5.73, 9.87, 13.45], [5.03, 7.46, 2.34], [11.12, 12.24, 2.49], [7.56, 10.12, 8.05], [1.87, 5.77, 3.2], [10.38, 0.97, 2.81], [10.35, 4.06, 4.35], [7.44, 6.43, 13.31], [8.73, 9.59, 1.98], [1.95, 6.34, 8.85], [5.57, 12.8, 9.67], [0.47, 11.44, 0.66], [7.16, 0.19, 8.07]], "Se": [[1.49, 12.39, 9.05], [12.81, 3.93, 5.06], [8.82, 12.14, 7.74], [9.81, 4.84, 6.84], [6.31, 5.86, 7.96], [3.23, 1.66, 10.58], [1.03, 4.26, 1.42], [6.59, 3.08, 5.27], [11.18, 7.99, 5.17], [10.66, 11.89, 0.22], [8.23, 5.21, 11.26], [13.41, 11.74, 2.94], [9.23, 0.01, 11.17], [6.85, 11.97, 13.23], [10.99, 3.4, 10.24], [0.11, 0.09, 5.56], [2.78, 5.12, 10.74], [11.63, 0.07, 8.44], [5.85, 10.46, 9.71], [12.27, 8.25, 1.9], [0.65, 9.82, 6.02], [9.6, 10.98, 3.82], [12.97, 0.99, 12.19], [12.41, 5.79, 12.9], [10.08, 1.64, 5.02], [7.85, 2.31, 8.97], [0.81, 2.79, 8.17], [5.17, 6.02, 0.34], [2.53, 0.9, 2.71], [11.46, 2.74, 1.64], [8.37, 0.57, 1.35], [6.96, 12.94, 4.44], [2.52, 8.57, 9.27], [3.74, 4.36, 3.8], [13.03, 9.08, 11.46], [11.27, 9.64, 8.51], [13.24, 5.68, 9.18]]}}, "density": {"method": "The volume that VASP's r²SCAN+rVV10 gave after the learned potential's quench.", "known_error": "It was about 4% under the measured density in 32 chalcogenide glasses and films.", "g_per_cm3": 4.78}, "thermal_conductivity": {"method": "Calculated by the harmonic theory of Allen and Feldman, in r²SCAN+rVV10 without spin, by our plane-wave PAW DFT code. That relaxed the cell's atoms again at its volume, to 0.003 eV/Å, and found its force constants by perturbation theory, at 300 eV and Γ. They were interpolated to 4×4×4 wavevectors, with the long-ranged forces of the Born charges. A mode's diffusivity sums its couplings to the others by the heat flux, and we gave that sum's delta function a Gaussian's standard deviation of 0.47 meV, which is four spacings of the lower half of the modes. The modes have Bose–Einstein statistics, and the structure is frozen at every temperature. Anharmonicity, the long free paths of sound waves, any electrons' heat and a film's interfaces are left out.", "known_error": "It usually reads low, and it failed its check on changes. For about 35 chalcogenide glasses and films at room temperature, it gave a median of about 0.75 of the measured value, and 0.6 to 1.15 for eight in ten. Most bulk selenides read about 0.7, as did Ge₂Sb₂Te₅, the best-measured film, while one laboratory's films and two Te-rich glasses mostly read high. It followed the changes among bulk Ge–Ga–Se glasses, but among like tellurides it did worse than assuming none. Other temperatures are unchecked, and many such glasses soften or crystallise below 600 K.", "at_300_k_w_per_m_k": 0.202, "along_x_y_and_z_at_300_k_w_per_m_k": [0.233, 0.205, 0.169], "by_temperature_w_per_m_k": {"100 K": 0.177, "150 K": 0.191, "200 K": 0.197, "250 K": 0.201, "300 K": 0.202, "400 K": 0.204, "500 K": 0.205, "600 K": 0.205}}, "dielectric_response": {"method": "Perturbation theory in r²SCAN+rVV10 by our DFT code, on one shifted k-point, with the ions' part from the harmonic modes at Γ. One soft mode can dominate that part in a cell.", "known_error": "These weren't checked against measurements, and defect levels in a quenched cell's gap can inflate them. In 99 chalcogenide cells the electronic constant was a median 6% above that of a method in VASP, and the static one 9%. In this cell, the program warned that the k-points may be too few for this response.", "electronic_dielectric_constant": 12.4, "static_dielectric_constant": 19.6, "mean_born_charges_e": {"As": -0.61, "Ge": 1.79, "Se": -1.86}}, "run_times": ["r²SCAN+rVV10 relaxation, perturbation theory with a field and Allen–Feldman sums in our DFT code (97 atoms): 871 s on 16 vCPUs (AMD EPYC)."]}